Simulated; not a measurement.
{"material": "amorphous SiO₂/largely crystalline HfO₂ with an oxide layer of 75% Pb and 25% Sr", "family": "dipole layers between amorphous silica and largely crystalline hafnia", "design": {"dopant": "Pb", "codopant": "Sr", "share": 25}, "added_cations_1e14_per_cm2": {"Pb": 5.44, "Sr": 1.81}, "method": "Learned potentials made this structure. NEP89 quenched the two films, and PET-MAD relaxed them, and then, with every mass set to 25 u, melted the middle of the stack at 5000 K, held it at 3200 K for 4.5 ps, cooled it to 1400 K in 9 ps and then to 100 K, and relaxed it. r²SCAN at 500 eV (PAW, Γ point, dipole correction) then relaxed it for up to 12 steps, towards 0.12 eV/Å. Atoms tagged 0 stayed where the potentials put them, and those tagged 2 moved as one body. The undoped stacks' and crystalline oxides' values were calculated beforehand in the DFT code, with the same PAW files. A threshold shift is the vacuum step of a blank, which is the same stack with a layer of HfO₂, less this stack's.", "check_against_measurements": "This method missed its check: for six elements, differences between mean shifts were 0.32 V off, where 0.25 was allowed and predicting no change gives 0.44. That supports a large change's direction, and not its size. The other quantities are unchecked. No measured shift was compared for Pb. Measured with Sr alone, in other stacks: the most negative of five caps of unknown dose (Kirsch et al., Applied Physics Letters, 2008), whose shifts were 0.25 to 0.6 V in size (Sivasubramani et al., VLSI Symposium 2007).", "limits": "There is no silicon channel, gate metal or fixed charge, and the layer was put at the interface by hand. The potentials have no explicit long-range electrostatics. PET-MAD's energies favour large dipoles more than r²SCAN's do, so it probably exaggerates differences between layers. The slab's free faces can set its gap. The melt's height is fixed by an assumed volume for each oxide, which the added thickness mostly repeats.", "note": "This is one small glass. Its step scatters from glass to glass by 0.6 to 1.2 V, depending on the layer, so only the mean of many is a prediction. A state's shares are as the DFT code divides it among the atoms, and another division would give other shares.", "zero_of_the_shifts": "The blank only adds HfO₂ to HfO₂, which should shift nothing, yet its vacuum step lies 0.26 ± 0.05 V from that of the stack with no layer, for an unknown cause. So the zero of these shifts is unsure by about that much, and those from the blank were mostly more negative than the measured ones.", "threshold_shift_of_all_cells_V": {"mean": -1.01, "standard_error": 0.082, "cells": 128, "mean_from_the_stack_with_no_layer": -0.745}, "r2SCAN": {"vacuum_step_hafnia_less_silica_eV": 0.215, "slab_gap_eV": 2.862, "highest_filled_state_shares": {"O": 0.78, "Si": 0.0, "Hf": 0.03, "Pb": 0.18, "Sr": 0.01}, "lowest_empty_state_shares": {"O": 0.36, "Si": 0.01, "Hf": 0.05, "Pb": 0.59, "Sr": 0.0}, "threshold_shift_V": -1.505, "largest_force_left_eV_per_angstrom": 0.09, "dopants": {"Pb": {"effective_coordination_number": 3.37, "oxygen_bond_angstrom": 2.316, "share_of_its_oxygens_on_Si": 0.33, "share_of_its_oxygens_on_Hf": 0.67}, "Sr": {"effective_coordination_number": 4.45, "oxygen_bond_angstrom": 2.473, "share_of_its_oxygens_on_Si": 0.78, "share_of_its_oxygens_on_Hf": 0.22}}, "Si_O_Si_bridges": 45, "oxygens_on_one_Si": 6, "O_O_bonds": 0}, "structure_from_the_learned_potentials": {"cell_angstrom": [10.5, 10.5, 29.0], "elements": "O O O Si O Si Si Si Si O O O Si O O Si O O Si O Si O O Si O Si O Si O Si O O O O O Si O O Si O Si O O O O O O Si O O O O O O O Si O Si Si Si Si O Si O O O O O Si O O O O Hf O Hf Hf O O O O O O O O O Hf Hf O O O Hf O Hf O O O O Hf O Hf O O O Hf O Hf Hf O O O O Hf Hf Hf O Hf Hf O Hf O O O Hf Hf Hf O O O Hf O Hf O O O O O O O O Hf O O O Pb Pb O Sr O O O O Pb O O O Pb Pb Pb Sr", "tags": "1010011110010111110000110000100011111101010100100001000111101011010101002212212212222111212111222221221121112122122111121111221212211121211112221111111111111111", "positions_angstrom": [[3.334, 5.599, 9.305], [8.64, 5.703, 7.392], [1.915, 9.917, 9.414], [5.654, 4.928, 6.582], [6.681, 10.021, 8.692], [6.005, 0.97, 8.948], [2.455, 3.978, 11.818], [2.648, 6.955, 12.186], [1.886, 4.902, 9.097], [6.353, 4.644, 8.029], [8.553, 8.902, 7.274], [1.817, 3.277, 13.075], [1.719, 0.686, 8.373], [9.071, 8.871, 12.268], [8.77, 5.768, 12.127], [9.262, 10.208, 11.448], [4.602, 0.902, 9.754], [8.272, 0.941, 11.879], [2.967, 1.622, 5.804], [2.766, 3.223, 5.493], [8.082, 9.222, 8.771], [2.188, 3.916, 7.862], [7.619, 7.862, 9.622], [1.646, 0.446, 10.722], [8.873, 7.211, 5.245], [7.969, 4.474, 8.239], [9.904, 9.843, 5.233], [2.728, 4.519, 6.447], [1.383, 4.404, 10.545], [0.227, 0.651, 5.774], [0.451, 7.987, 6.614], [4.494, 1.259, 5.311], [7.324, 3.508, 11.88], [9.161, 9.902, 9.786], [8.418, 4.611, 9.768], [3.438, 7.211, 9.25], [1.456, 1.696, 9.66], [1.224, 7.273, 12.82], [8.563, 2.838, 5.851], [2.961, 0.587, 11.689], [8.208, 5.837, 5.821], [6.995, 1.898, 9.834], [2.876, 1.287, 7.398], [5.613, 1.508, 12.058], [8.455, 3.114, 7.465], [5.592, 3.574, 5.717], [3.135, 5.419, 12.172], [9.53, 8.482, 6.06], [0.432, 0.506, 7.39], [6.58, 5.996, 5.774], [1.726, 0.815, 5.112], [2.595, 7.591, 10.631], [4.114, 5.325, 6.708], [0.811, 6.047, 8.401], [7.326, 1.817, 5.436], [6.242, 7.464, 10.463], [5.958, 8.404, 11.78], [4.216, 1.551, 11.202], [5.334, 8.298, 13.319], [1.43, 6.865, 7.149], [7.082, 1.97, 11.462], [1.761, 5.754, 5.998], [7.735, 4.956, 11.244], [3.646, 3.058, 11.134], [8.563, 4.352, 5.165], [6.428, 5.914, 10.916], [5.712, 1.647, 7.549], [4.979, 7.654, 9.428], [5.797, 2.002, 5.978], [6.281, 7.374, 14.215], [2.737, 7.598, 7.779], [9.898, 2.016, 5.47], [8.211, 3.07, 22.075], [9.684, 10.069, 23.459], [4.077, 10.005, 18.001], [9.686, 3.069, 23.459], [1.847, 8.319, 22.356], [4.304, 4.844, 19.956], [0.48, 4.817, 23.827], [2.96, 6.569, 22.072], [6.821, 8.343, 20.199], [5.681, 6.571, 21.878], [8.539, 1.32, 23.888], [3.288, 4.819, 23.886], [8.209, 6.572, 22.076], [1.605, 1.278, 20.185], [5.367, 3.09, 19.739], [2.768, 8.313, 18.422], [0.48, 8.32, 23.83], [6.454, 7.088, 17.996], [5.68, 10.069, 21.878], [5.442, 10.013, 19.733], [1.489, 2.966, 18.213], [0.024, 6.529, 19.768], [0.434, 3.068, 21.871], [5.728, 1.319, 23.835], [2.962, 3.069, 22.071], [8.54, 8.321, 23.888], [4.434, 3.068, 23.462], [6.726, 2.882, 18.264], [7.097, 1.32, 22.363], [3.287, 1.32, 23.885], [1.327, 6.588, 18.211], [1.456, 10.091, 18.181], [7.099, 4.82, 22.362], [9.536, 8.385, 19.827], [5.397, 6.643, 19.703], [0.195, 10.089, 19.801], [0.431, 10.068, 21.872], [6.813, 4.901, 20.004], [0.432, 6.57, 21.873], [8.54, 4.822, 23.887], [8.108, 8.32, 18.283], [7.095, 8.321, 22.365], [1.849, 4.818, 22.356], [6.802, 10.185, 18.196], [2.801, 4.768, 18.482], [2.827, 1.335, 18.418], [3.0, 1.253, 16.219], [4.431, 10.069, 23.462], [9.566, 4.722, 19.96], [6.796, 1.285, 20.3], [1.58, 4.797, 20.166], [8.079, 4.637, 18.327], [1.848, 1.32, 22.356], [9.685, 6.57, 23.459], [3.873, 6.56, 18.196], [5.729, 4.818, 23.832], [1.578, 8.35, 20.16], [4.432, 6.568, 23.462], [5.683, 3.068, 21.878], [8.055, 1.347, 18.749], [9.532, 1.323, 20.157], [9.322, 10.306, 18.158], [3.287, 8.319, 23.884], [4.243, 8.359, 19.928], [0.479, 1.32, 23.827], [4.308, 1.263, 19.868], [7.583, 5.042, 16.456], [9.039, 6.479, 18.332], [0.179, 3.041, 19.753], [2.959, 10.07, 22.072], [8.208, 10.07, 22.075], [5.727, 8.319, 23.837], [10.417, 10.007, 16.293], [1.024, 6.426, 15.969], [0.349, 0.155, 11.61], [8.643, 7.255, 14.093], [4.9, 9.654, 14.145], [2.278, 8.271, 16.243], [2.473, 4.807, 16.366], [3.99, 3.087, 18.188], [2.572, 9.506, 14.32], [9.256, 2.94, 18.163], [3.79, 7.718, 13.078], [8.93, 8.405, 16.364], [5.177, 0.51, 16.152], [5.651, 5.964, 16.091], [1.59, 2.938, 15.406], [10.228, 7.133, 10.828]]}, "structure_after_r2SCAN": {"cell_angstrom": [10.5, 10.5, 29.0], "elements": "O O O Si O Si Si Si Si O O O Si O O Si O O Si O Si O O Si O Si O Si O Si O O O O O Si O O Si O Si O O O O O O Si O O O O O O O Si O Si Si Si Si O Si O O O O O Si O O O O Hf O Hf Hf O O O O O O O O O Hf Hf O O O Hf O Hf O O O O Hf O Hf O O O Hf O Hf Hf O O O O Hf Hf Hf O Hf Hf O Hf O O O Hf Hf Hf O O O Hf O Hf O O O O O O O O Hf O O O Pb Pb O Sr O O O O Pb O O O Pb Pb Pb Sr", "tags": "1010011110010111110000110000100011111101010100100001000111101011010101002212212212222111212111222221221121112122122111121111221212211121211112221111111111111111", "positions_angstrom": [[3.358, 5.591, 9.259], [8.64, 5.703, 7.392], [1.904, 9.95, 9.438], [5.654, 4.928, 6.582], [6.681, 10.021, 8.692], [6.014, 0.966, 8.942], [2.565, 4.036, 11.702], [2.701, 6.98, 12.11], [1.896, 4.923, 9.074], [6.353, 4.644, 8.029], [8.553, 8.902, 7.274], [1.907, 3.234, 12.871], [1.719, 0.686, 8.373], [9.096, 8.834, 12.208], [8.821, 5.705, 12.069], [9.252, 10.194, 11.434], [4.609, 0.879, 9.729], [8.248, 0.919, 11.894], [2.967, 1.622, 5.804], [2.766, 3.223, 5.493], [8.082, 9.222, 8.771], [2.188, 3.916, 7.862], [7.649, 7.837, 9.571], [1.612, 0.522, 10.714], [8.873, 7.211, 5.245], [7.969, 4.474, 8.239], [9.904, 9.843, 5.233], [2.728, 4.519, 6.447], [1.415, 4.453, 10.522], [0.227, 0.651, 5.774], [0.451, 7.987, 6.614], [4.494, 1.259, 5.311], [7.326, 3.497, 11.881], [9.146, 9.937, 9.766], [8.423, 4.563, 9.756], [3.47, 7.2, 9.215], [1.415, 1.736, 9.619], [1.243, 7.12, 12.71], [8.563, 2.838, 5.851], [2.944, 0.702, 11.635], [8.208, 5.837, 5.821], [7.002, 1.894, 9.827], [2.876, 1.287, 7.398], [5.594, 1.545, 12.028], [8.455, 3.114, 7.465], [5.592, 3.574, 5.717], [3.261, 5.456, 12.097], [9.53, 8.482, 6.06], [0.432, 0.506, 7.39], [6.58, 5.996, 5.774], [1.726, 0.815, 5.112], [2.612, 7.599, 10.556], [4.114, 5.325, 6.708], [0.811, 6.047, 8.401], [7.326, 1.817, 5.436], [6.272, 7.452, 10.408], [5.992, 8.458, 11.656], [4.225, 1.604, 11.134], [5.304, 8.399, 13.174], [1.43, 6.865, 7.149], [7.08, 1.962, 11.454], [1.761, 5.754, 5.998], [7.748, 4.929, 11.22], [3.735, 3.129, 10.966], [8.563, 4.352, 5.165], [6.459, 5.911, 10.898], [5.712, 1.647, 7.549], [5.022, 7.604, 9.352], [5.797, 2.002, 5.978], [6.148, 7.379, 14.058], [2.737, 7.598, 7.779], [9.898, 2.016, 5.47], [8.194, 3.255, 21.407], [9.668, 10.254, 22.792], [4.109, 10.227, 17.364], [9.67, 3.254, 22.792], [1.83, 8.504, 21.689], [4.281, 5.003, 19.322], [0.464, 5.002, 23.159], [2.944, 6.754, 21.404], [6.808, 8.528, 19.512], [5.664, 6.756, 21.21], [8.522, 1.505, 23.22], [3.271, 5.004, 23.218], [8.192, 6.757, 21.408], [1.581, 1.45, 19.522], [5.369, 3.265, 19.084], [2.785, 8.483, 17.783], [0.463, 8.505, 23.162], [6.55, 7.005, 17.414], [5.663, 10.254, 21.211], [5.43, 10.206, 19.086], [1.497, 3.148, 17.595], [0.055, 6.737, 19.105], [0.417, 3.253, 21.204], [5.712, 1.504, 23.167], [2.946, 3.254, 21.404], [8.523, 8.506, 23.221], [4.417, 3.253, 22.794], [6.726, 3.104, 17.586], [7.081, 1.506, 21.696], [3.27, 1.505, 23.217], [1.407, 6.76, 17.614], [1.469, 10.253, 17.506], [7.082, 5.005, 21.694], [9.521, 8.572, 19.163], [5.378, 6.777, 19.073], [0.204, 10.28, 19.122], [0.414, 10.253, 21.205], [6.808, 5.053, 19.386], [0.415, 6.755, 21.205], [8.524, 5.007, 23.219], [8.05, 8.452, 17.716], [7.079, 8.506, 21.697], [1.833, 5.003, 21.689], [6.795, 10.376, 17.538], [2.793, 4.95, 17.848], [2.826, 1.491, 17.805], [2.972, 1.41, 15.618], [4.414, 10.254, 22.795], [9.543, 4.944, 19.283], [6.782, 1.487, 19.619], [1.556, 4.972, 19.515], [8.083, 4.882, 17.68], [1.832, 1.505, 21.688], [9.668, 6.755, 22.792], [3.929, 6.706, 17.53], [5.712, 5.004, 23.164], [1.552, 8.544, 19.507], [4.415, 6.753, 22.794], [5.667, 3.254, 21.21], [8.069, 1.563, 18.098], [9.514, 1.528, 19.504], [9.328, 10.531, 17.506], [3.27, 8.504, 23.216], [4.257, 8.53, 19.262], [0.463, 1.505, 23.16], [4.291, 1.447, 19.247], [7.696, 5.185, 15.727], [9.143, 6.686, 17.584], [0.154, 3.249, 19.107], [2.942, 10.255, 21.404], [8.192, 10.255, 21.408], [5.711, 8.504, 23.169], [10.164, 10.174, 15.546], [1.106, 6.651, 15.303], [0.322, 0.214, 11.604], [8.478, 6.945, 14.127], [5.001, 9.816, 13.915], [2.459, 8.368, 15.706], [2.408, 4.945, 15.738], [3.997, 3.251, 17.526], [2.648, 9.993, 14.186], [9.257, 3.163, 17.5], [3.773, 7.865, 12.918], [8.655, 8.702, 15.757], [5.332, 0.889, 15.67], [5.53, 5.764, 15.569], [1.359, 3.057, 15.049], [10.244, 7.118, 10.832]]}, "run_times": ["melt and quench of 2 cells with the learned potential PET-MAD, 64 runs (160 atoms): 2,044 to 4,398 s each on 4 vCPUs (AMD EPYC, Intel Xeon).", "r²SCAN relaxation, 128 runs (160 atoms): 132 to 1,260 s each on 16 vCPUs (AMD EPYC, Intel Xeon).", "HSE06 single point, 4 runs (160 atoms): 402 to 963 s each on 16 vCPUs (AMD EPYC, Intel Xeon)."]}